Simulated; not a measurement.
{"formula": "Ba2AlSbO6", "space_group": "Fm-3m", "property": "Seebeck coefficient against doping and temperature", "of": {"carriers": "electrons"}, "method": {"name": "Boltzmann equation at a constant relaxation time, on r²SCAN's bands with spin–orbit coupling", "program": "The DFT code and BoltzTraP2 26.3.1", "known_error": "In our only tests with gaps over 1 eV in r²SCAN, on three oxides and TiCoSb, whose gaps reach 2.2 eV, it fell short of all 14 measured coefficients, typically by a third."}, "notes": ["BoltzTraP2 interpolated the bands from 66 k-points that symmetry leaves distinct, and misses further points near the edges by about 1 meV.", "Each mass is that of one parabolic band with as many electrons and the same conductivity or Seebeck coefficient.", "While one sign of carrier conducts, the coefficient depends on how the relaxation time changes with energy, and not on its length. The second set of values has scattering in proportion to the density of states, which in doped crystals missed measurements by more, nearly always falling short, and sometimes had the wrong sign.", "The highest power factor is sought among the dopings of 10¹⁷ to 10²¹ per cm³ that give the coefficient the carriers' own sign, and leave the Fermi level within 0.5 eV of the gap.", "Doping only moves the Fermi level in the static crystal's bands, which is crude at 10²¹ per cm³. Phonon drag and polarons are left out, and whether the crystal can be so doped or so heated isn't calculated.", "The remaining notes are on the crystal's structure and ground state.", "The gap in r²SCAN is typically 20 to 30% too narrow, by our tests."], "caution": "Some of these results are doubtful; see the notes after them.", "structure": {"cell": {"a": 7.971}, "sites": [["Ba", "8c", 0.25, 0.25, 0.25], ["Al", "4a", 0, 0, 0], ["Sb", "4b", 0.5, 0.5, 0.5], ["O", "24e", 0.2477, 0, 0]], "relaxed_in": "r²SCAN", "starting_structure": "a calculated one from the Alexandria database"}, "values": {"net_doping_per_cm3": [1e+18, 1e+19, 1e+20, 1e+21], "seebeck_coefficient_microvolt_per_K": {"300 K": [-330, -149, -41, null], "600 K": [-421, -229, -79, null], "900 K": [-475, -280, -113, null]}, "seebeck_coefficient_with_scattering_by_density_of_states_microvolt_per_K": {"300 K": [-281, -110, -22, null], "600 K": [-370, -182, -46, null], "900 K": [-422, -229, -71, null]}, "conductivity_over_relaxation_time_1e18_per_ohm_m_s": {"300 K": [0.098, 0.96, 8.6, null], "600 K": [0.094, 0.93, 8.5, null], "900 K": [0.09, 0.9, 8.3, null]}, "fermi_level_above_the_conduction_band_bottom_eV": {"300 K": [-0.03, 0.05, 0.26, null], "600 K": [-0.12, 0.01, 0.25, null], "900 K": [-0.23, -0.04, 0.23, null]}, "conductivity_mass_in_electron_masses": {"300 K": [0.29, 0.29, 0.33, null], "600 K": [0.3, 0.3, 0.33, null], "900 K": [0.31, 0.31, 0.34, null]}, "seebeck_mass_in_electron_masses": {"300 K": [0.28, 0.28, 0.29, null], "600 K": [0.28, 0.29, 0.3, null], "900 K": [0.29, 0.29, 0.3, null]}, "highest_power_factor_over_relaxation_time_1e10_W_per_m_K2_s": {"300 K": 2.2, "600 K": 6.0, "900 K": 11}, "doping_at_that_power_factor_per_cm3": {"300 K": 1e+19, "600 K": 4e+19, "900 K": 7e+19}, "seebeck_coefficient_at_that_power_factor_microvolt_per_K": {"300 K": -131, "600 K": -134, "900 K": -136}, "gap_of_these_bands_eV": 2.3}, "ground_state": {"method": "r²SCAN", "program": "dft", "energy_above_hull_meV_per_atom": 14, "magnetic_order": "none"}, "notes_on_the_results": {"notes": ["The bands have a gap of 2.30 eV, against a gap of 2.30 eV without spin–orbit coupling.", "Within 0.3 eV of their bottom, the conduction bands have minima at Γ (one valley).", "A null Seebeck coefficient at one doping is where the Fermi level would lie over 0.5 eV beyond the gap, which wasn't calculated.", "The remaining notes are on the crystal's structure and ground state.", "Another structure of this formula, one from our own calculations in space group R-3m, lies 9 meV per atom below the crystal."]}, "run_times": {"this_property": ["r²SCAN+SOC single point with band energies, 2 runs (10 atoms, 4×4×4 k-mesh): 14 s (bands at 10 k-points) and 20 s (bands at 20 k-points) on 4 vCPUs (Intel Xeon).", "r²SCAN+SOC single point with band energies (10 atoms, 4×4×4 k-mesh, bands at 64 k-points): 12 s on 16 vCPUs (Intel Xeon).", "BoltzTraP2, band interpolation and Boltzmann transport (10 atoms, 8 bands, 66 irreducible k-points): 5 s on 4 vCPUs (AMD EPYC).", "BoltzTraP2, band interpolation and search for valleys (10 atoms, 8 bands, 66 irreducible k-points): 3 s on 4 vCPUs (AMD EPYC).", "Together these used 6.0 vCPU-minutes."]}}